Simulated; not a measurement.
{"property": "migration barrier, by several methods", "host": "SrTiO3", "host_structure": "tetragonal", "defect": "interstitial B", "charge": 3, "unpaired_electrons": 0, "definition": "The highest point of the lowest path that was found on which the guest can travel without end in at least one direction, counted from the defect's lowest form (a form is a relaxed local minimum), at a fixed charge and spin. As for diffusion in equilibrium, the path needn't pass through that form, though a guest that starts there has to get out of it first. The guest may take a host atom's site while that atom stays beside it (within 3.3 Å for the lowest form, unless the path has a lower one, and about 4.7 Å on the way, or 0.3 Å more in the larger cell). It leaves out the energy to form the defect, and any trapping at others. That path is r²SCAN's, for travel in all three dimensions, to within about 0.05 eV. A rough first look in r²SCAN tried the charges +3, +1 and −1, and set aside +1 and −1, for which it had no lowest form that held its carriers. This one was taken as the only one left. It needn't be the stable one at a given Fermi level.", "in_every_method": "The structures are r²SCAN's, in fixed supercells on the host's r²SCAN lattice, and the other methods' values are at those. A method shares the doubts of those that it builds on. There is no zero-point, thermal or spin–orbit term, and the two functionals have no added dispersion term. The values are for supercells with no spin polarisation, and a state with opposite moments on two parts of the defect can be lower. A charged cell has a uniform background, and no correction, which would nearly cancel in a barrier.", "check_against_measurements": "The only measured barriers of interstitials in oxides were of H, Li and He in TiO₂, SnO₂ and In₂O₃. The methods agreed far better with each other than with those. The search can miss a lower form or path, which no later method would mend, and a measured barrier can include trapping or be along a harder direction.", "methods": [{"method": "r²SCAN", "program": "dft", "how": "Plane-wave PAW DFT, on the host's r²SCAN lattice, with the supercell fixed and all atoms free. Forms were relaxed from many starts and joined by climbing-image elastic bands, in r²SCAN at 420 eV, in 80 sites with one mean-value k-point. The search then went on from its low forms and hops in 270 sites with one mean-value k-point. In all it took 164 relaxations and 150 bands in r²SCAN. r²SCAN's barrier is from single points on the deciding structures, at 520 eV with 2×2×2 k-points. Those runs were made earlier, and aren't among the times below.", "known_error": "It missed 5 measured barriers in oxides by 0.42 eV on average (at worst 1.16 too low).", "barrier_eV": 1.87}, {"method": "HSE06", "program": "dft", "how": "r²SCAN's value, plus the change from r²SCAN to HSE06 in self-consistent single points, in 80 sites at 520 eV with one mean-value k-point.", "known_error": "It missed 5 measured barriers in oxides by 0.44 eV on average (at worst 1.17 too low).", "barrier_eV": 1.88}, {"method": "RPA+ on r²SCAN's orbitals", "program": "dft", "how": "r²SCAN's value, plus the change from r²SCAN to exact exchange with random-phase correlation and a local short-range correction, evaluated once on r²SCAN's orbitals. That is for the whole cell of 80 sites at 500 eV, without the cores' correlation, at the one k-point (½, ½, 0).", "known_error": "It missed 5 measured barriers in oxides by 0.47 eV on average (at worst 1.16 too low). Another k-point moved its change by up to 0.24 eV in a test with a small gap, and by 0.03 or less in four others.", "barrier_eV": 1.87, "each_run_with_its_scf": ["15.7 minutes on 32 vCPUs, with 20 GiB", "17.7 minutes on 32 vCPUs, with 20 GiB"]}, {"method": "RPA+ on HSE06's orbitals", "program": "dft", "how": "HSE06's value, plus the change from HSE06 to exact exchange with random-phase correlation and a local short-range correction, evaluated once on HSE06's orbitals. That is for the whole cell of 80 sites at 500 eV, without the cores' correlation, at the one k-point (½, ½, 0).", "known_error": "It missed 5 measured barriers in oxides by 0.47 eV on average (at worst 1.16 too low). Other k-points moved its change by up to 0.05 eV in five hops in Si and Ge.", "barrier_eV": 1.91, "each_run_with_its_scf": ["21.1 minutes on 32 vCPUs, with 28 GiB", "19.8 minutes on 32 vCPUs, with 28 GiB"]}, {"method": "CCSD(T) embedded in RPA+", "program": "dft", "how": "The value in RPA+ on HSE06's orbitals, plus the change when coupled cluster with singles, doubles and perturbative triples replaces it for 72 electrons on and around 1 B, 5 O and 4 Ti, in the same cell and at the same k-point. It keeps about 8 to 11 virtual natural orbitals for each occupied one, with an MP2 correction for more. The rest of the crystal stays in RPA+.", "known_error": "It missed 5 measured barriers in oxides by 0.46 eV on average (at worst 1.13 too low). A larger region or more virtual orbitals moved it by up to 0.03 eV in five simple closed-shell hops.", "barrier_eV": 1.91, "each_run_with_its_scf_and_rpa": ["62.4 minutes on 32 vCPUs, with 37 GiB", "66.8 minutes on 32 vCPUs, with 37 GiB"]}], "warnings_in_those_runs": {"correlation_precision": "With these settings, the correlated method runs partly below double precision."}, "structures": {"about": "r²SCAN's places in the smaller cell, in Å, of the atoms near the change, at the minimum and then at the saddle, where like atoms are paired by nearness. The saddle needn't lie beside the minimum, so the arrows needn't show a single hop, and an atom's periodic image may be nearer to the guest than the place that is shown. A star marks CCSD(T)'s region.", "unit_cell_ang": [[5.518, 0.0, 0.0], [0.0, 5.518, 0.0], [0.0, 0.0, 7.827]], "supercell_ang": [[-11.036, 0.0, 0.0], [0.0, 11.036, 0.0], [5.518, -5.518, -7.827]], "atoms": ["B* 0.00 0.00 0.00 → 1.11 -1.30 1.40", "O* -0.97 -0.97 0.01 → -0.14 -0.89 0.74", "O* 1.31 -0.41 -0.01 → 2.15 -1.02 0.50", "O* -0.41 1.31 0.00 → -0.84 1.98 -0.03", "O* 1.97 -0.85 3.96 → 1.80 -0.73 3.18", "O* 0.60 -2.23 1.93 → 0.90 -2.59 1.87", "Ti* 0.54 -2.17 3.97 → 0.54 -2.16 3.98", "Ti* -2.44 0.60 0.05 → -2.29 0.67 0.05", "Ti* 3.33 0.60 4.00 → 3.24 0.57 3.86", "Ti* 0.62 3.41 0.04 → 0.55 3.42 0.01", "Ti 0.59 -2.43 0.06 → 0.50 -2.51 -0.30", "Ti 3.33 0.73 0.04 → 3.36 0.67 0.10", "Sr 0.64 0.66 2.37 → 0.37 1.04 2.09", "Sr 3.30 -2.18 2.06 → 3.54 -2.34 2.06", "Sr 0.65 0.68 -2.35 → 0.58 0.67 -1.91", "Sr -2.23 -2.18 -1.95 → -2.30 -2.22 -2.06", "Sr 3.30 -2.16 5.84 → 3.36 -2.19 5.93", "Sr -2.23 -2.18 2.02 → -2.18 -2.18 2.00", "O -0.79 -0.79 3.90 → -0.82 -0.85 3.76", "O 3.25 0.54 1.93 → 3.59 0.83 1.92", "O -2.19 0.58 -1.95 → -1.99 0.37 -1.92", "O -2.24 0.58 1.93 → -2.24 0.71 1.94", "O 2.20 2.19 -0.02 → 1.90 1.84 0.02", "O 0.56 -2.22 -1.95 → 0.55 -1.87 -1.98", "O 3.39 0.54 5.88 → 3.11 0.34 5.72", "O 0.53 -2.22 5.87 → 0.68 -1.94 5.80", "O 4.74 -0.78 3.90 → 4.65 -0.90 3.85", "O 1.91 -3.61 3.92 → 2.10 -3.51 4.12", "O 1.94 1.93 4.01 → 1.95 2.00 3.87", "O 0.55 3.25 -1.98 → 0.61 3.33 -1.99", "O 4.44 -1.02 -0.01 → 4.88 -0.72 0.02", "O -3.38 2.14 -0.02 → -3.64 1.83 -0.18", "O -0.98 4.38 0.00 → -0.73 4.78 -0.09", "Sr 0.54 0.59 5.90 → 0.50 0.65 5.88", "O 0.57 3.26 1.95 → 0.53 3.44 1.94", "O -3.77 -0.65 -0.02 → -3.32 -0.96 0.03", "O -0.63 -3.79 0.01 → -0.96 -3.52 -0.30", "Sr -2.21 3.35 2.04 → -2.22 3.38 2.04", "O 2.16 -3.35 -0.02 → 1.84 -3.74 -0.37", "O 3.27 0.54 -1.97 → 3.23 0.41 -1.95", "Sr 3.31 -2.17 -2.02 → 3.35 -2.19 -1.95"]}, "run_times": ["r²SCAN single point, in the DFT code, 2 runs (81 atoms): 10 s each on 16 vCPUs (AMD EPYC).", "HSE06 single point, in the DFT code, 2 runs (81 atoms): 43 to 45 s each on 16 vCPUs (AMD EPYC).", "RPA+ single point on r²SCAN's orbitals, in the DFT code, 2 runs (81 atoms): 943 to 1,065 s each on 32 vCPUs (AMD EPYC).", "RPA+ single point on HSE06's orbitals, in the DFT code, 2 runs (81 atoms): 1,188 to 1,267 s each on 32 vCPUs (AMD EPYC).", "CCSD(T) within RPA+ single point on HSE06's orbitals, in the DFT code, 2 runs (81 atoms): 3,743 to 4,009 s each on 32 vCPUs (AMD EPYC)."]}